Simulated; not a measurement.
{"series": "Sr on Ba's site in different crystals", "what_changes": "the host, in order of its band gap", "about": "These values are gathered from the members' own records, and the series may have further members that aren't given here. A pair of members is compared in the methods that have both. The methods disagree on it if two put it in opposite orders, each by more than any stated margin, and it's otherwise too close to tell if one is within that margin. Signs are counted likewise. A percentage is null where the mean size is within the margin. Agreement between methods doesn't show that they're right.", "quantities": [{"quantity": "formation energy from the elements at 0 K, with the Fermi level in mid-gap, in eV", "methods_and_checks": ["The guest comes from its element at 0 K, and any atom that it replaces returns to its own, so no compound limits their chemical potentials. The Fermi level is in the middle of HSE06's gap, and each method has its own lowest charge there. The elements have r²SCAN's structures and magnetic orders in each method, but for weak moments and moves worth under 0.05 eV, and any change that r²SCAN found in a larger supercell is added in each. Unless it's noted otherwise, the r²SCAN and rev-vdW-DF2 values are VASP's, shifted by our DFT code's difference from it on single points in r²SCAN. The HSE06 value comes from the same code and supercells as its levels, with no dispersion forces. The rev-vdW-DF2 value comes from single points in VASP on r²SCAN's structures and spins, at each charge within 0.5 eV of the lowest in r²SCAN. HSE06's and rev-vdW-DF2's formation energies haven't been checked against measurements."], "members": [{"member": "BaTiO3 (P4mm)", "note": "The host is probably unstable at 0 K.", "r²SCAN": -0.13, "HSE06": -0.13, "rev-vdW-DF2": -0.05}, {"member": "BaTiO3 (R3m)", "r²SCAN": -0.11, "HSE06": -0.11, "rev-vdW-DF2": -0.03}], "agreement": {"margin": 0.1, "all methods": {"on_each_member's_sign": {"agree": 0, "disagree": 0, "too_close_to_tell": 2}, "on_each_pair's_order": {"agree": 0, "disagree": 0, "too_close_to_tell": 1}}, "HSE06 against r²SCAN": {"on_each_member's_sign": {"agree": 2, "disagree": 0}, "on_each_pair's_order": {"agree": 0, "disagree": 0, "too_close_to_tell": 1}, "mean_difference": 0.0, "mean_absolute_difference_as_percent_of_the_mean_size": 0.0, "mean_absolute_difference_in_changes_between_members_as_percent_of_their_mean_size": null}, "rev-vdW-DF2 against r²SCAN": {"on_each_member's_sign": {"agree": 0, "disagree": 0, "too_close_to_tell": 2}, "on_each_pair's_order": {"agree": 0, "disagree": 0, "too_close_to_tell": 1}, "mean_difference": 0.08, "mean_absolute_difference_as_percent_of_the_mean_size": 66.7, "mean_absolute_difference_in_changes_between_members_as_percent_of_their_mean_size": null}}}]}